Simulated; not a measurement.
{"formula": "Na3EuF7", "space_group": "Cm", "property": "magnetic ground state among collinear orders", "method": {"name": "r²SCAN", "program": "dft", "known_error": "On compounds whose moments are Eu's in our tests, it told rightly whether a magnet has a net moment or is an antiferromagnet in 40 of 65, gave a net moment to 25 of the 51 antiferromagnets, and gave moments to all 6 that have no magnetic order. Its competing phases and elements may have used any of our builds. Put on one zero, their energies agreed within 0.13 meV per atom in nine of ten, but about one magnetic run in fifty ended in another state."}, "notes": ["The moments are spins alone, and a site's is that within a sphere whose radius is about 0.4 of its atom's shortest bond.", "A label such as F1 counts that element's sites, in the structure's order.", "r²SCAN puts Eu's filled 4f levels too high, which narrows the gap of a compound of divalent Eu or closes it, and its volume can be 5% too small. It also binds trivalent Eu too weakly, by about 0.6 eV for each Eu atom beyond its usual error, in our test against measurement.", "Beside the open 4f shell of trivalent Ce, Eu or Yb, the gap in r²SCAN usually opens at the 4f levels, and was 4 to 8 times too narrow in our tests on five oxides."], "caution": "Some of these results are doubtful; see the notes after them.", "values": {"magnetic_order": "ferromagnetic", "kind_of_order_is_decided_in_this_method": true, "net_moment_μB_per_formula_unit": 5.0, "magnetisation_T": 0.37, "site_moments_μB": {"Eu": 5.47, "F1": -0.04, "F2": -0.05, "F3": -0.05, "F4": -0.13, "F5": -0.13}, "list_of_orders": [{"order": "parallel spins", "energy_meV_per_magnetic_atom": 0}, {"order": "spins opposed in none of the Eu–Eu pairs at 5.46 Å, all at 6.50 Å and all at 6.59 Å", "energy_meV_per_magnetic_atom": 3.3}, {"order": "spins opposed in 1/4 of the Eu–Eu pairs at 5.46 Å, 3/4 at 6.50 Å and half at 6.59 Å", "energy_meV_per_magnetic_atom": 3.7}, {"order": "spins opposed in half of the Eu–Eu pairs at 5.46 Å, half at 6.50 Å and all at 6.59 Å", "energy_meV_per_magnetic_atom": 4.0}, {"order": "spins opposed in all of the Eu–Eu pairs at 5.46 Å, none at 6.50 Å and all at 6.59 Å", "energy_meV_per_magnetic_atom": 4.6}]}, "structure": {"cell": {"a": 7.928, "b": 7.501, "c": 6.59, "beta": 126.41}, "sites": [["Na", "2a", 0, 0, 0], ["Na", "4b", -0.0012, 0.2703, 0.5399], ["Eu", "2a", 0.4558, 0, 0.002], ["F", "2a", 0.1017, 0, 0.7411], ["F", "2a", 0.3577, 0, 0.2623], ["F", "2a", 0.6676, 0, 0.89], ["F", "4b", 0.1235, 0.2831, 0.2622], ["F", "4b", 0.3556, 0.2331, 0.761]], "relaxed_in": "r²SCAN", "starting_structure": "a calculated one from the Alexandria database"}, "ground_state": {"method": "r²SCAN", "program": "dft", "energy_above_hull_meV_per_atom": 34}, "notes_on_the_results": {"notes": ["By their coarse meshes of k-points, the list's energies can be several meV off.", "Its Eu has a moment of about 6 μB, which marks it as trivalent, or nearly so. The real trivalent ion has no moment in its ground state, since its orbital moment, which is left out here, cancels its spin. r²SCAN also puts its one empty majority-spin 4f level at or just above the Fermi level, which closes any real gap or makes it far too narrow.", "This is the lowest state found from seven collinear starts. The list's distances and energies, per Eu, are from rougher runs with fewer k-points, on the structure relaxed from parallel spins. With the full k-points, and relaxed only where that promised a gain, the best other state lies 3.3 meV per Eu higher. The list leaves out further states, from +4.1 up."]}}